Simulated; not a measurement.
{"subject": "a clean grain boundary", "material": "HfO2 (monoclinic)", "boundary": "(011) twin boundary", "method": "Plane-wave PAW DFT in our DFT code, at 0 K, without vibrations or spin–orbit coupling. The cell is a periodic bicrystal of 108 atoms, with two equivalent boundaries about 16 Å apart. r²SCAN relaxed its atoms (to 0.01 eV/Å, from a shaken start in place of the program's test for saddles) and its third vector, with the other two held at r²SCAN's bulk lattice. The boundary's energy is the bicrystal's excess over the perfect crystal, on the same k-points in the plane. The work of separation is the energy to part one boundary into two faces in the same repeat, so it has no plastic work and no larger reconstruction. The faces are as the cut leaves them, and may keep part of the boundary. r²SCAN relaxed the faces on a coarser mesh, and their energy is on the bicrystal's. The values in HSE06 and PBEsol are single points on r²SCAN's structures, scaled evenly to each method's own bulk volume. The bicrystal's mesh has 11 k-points (7 in HSE06), a Gaussian smearing of 0.01 eV is extrapolated to none, and the smooth cutoff's middle is 540 eV in r²SCAN, 510 eV in HSE06 and 510 eV in PBEsol. The search for lower electronic states was on for these energies.", "search": "Potentials only proposed the structures. 1,266 trials, many with annealing, varied the grains' slide and the boundary's number of atoms, in repeats of up to 3 coincidence cells, at the crystal's own composition. Most ran on the learned potential NEP89, and the learned potential PET-MAD ranked the best. The first two searches, which were independent, ended on the same energy. r²SCAN relaxed 5 candidates, and this is the lowest that ended soundly, or the simplest within 0.003 J/m² plus 0.7% of it. The cut is the weakest that the potential found among 34 flat and wavy ones, with the two weakest compared in r²SCAN.", "lab_check": "Too few measurements could be compared to pass or fail our energies of oxides' boundaries. The mean error of r²SCAN was 0.83 J/m² for 2 loosely measured polycrystals, MgO and Al₂O₃ (45% of their size). Two or three ordered boundaries stood for each.", "our_tests": "These are of samples from all our crystals. Of 62 boundaries searched again, about three times as long and from other seeds, 4 fell by 3 to 5% in energy and no other by over 1%. In 30, grains 1.7 times as thick changed the energy by 1.3% on average (at most 6.5%), and the excess volume by 0.03 Å (10% of its mean). Relaxing 13 again, with no symmetry and the program's own tolerances and test for saddles, left 12 within 0.5%, while one grain of the other transformed. On six, VASP's r²SCAN was within 3% of our DFT code's in the work of separation, and in the energy within 4%, or 0.003 J/m² for a twin of 0.02.", "doubts": ["Its work of separation is an upper bound, as a larger repeat or a further search may find a weaker cut.", "Some of these results are doubtful; see the notes after them."], "geometry": {"relation": "The upper grain is the lower one turned by 180° about the boundary's normal.", "disorientation_deg": 90, "lower_grain's_directions": {"x": "[100]"}, "r²SCAN_lattice_constants_A": [5.113, 5.182, 5.295], "r²SCAN_beta_deg": 99.5, "space_group": "P2₁/c", "in_series": ["twins by 180° about the boundary's normal"]}, "boundary_energy_J_m2": {"r²SCAN": 0.724, "HSE06": 0.755, "PBEsol": 0.677}, "r²SCAN_form": {"about": "A bond joins unlike atoms within 2.81 Å, so any between like atoms go uncounted. An atom is disturbed if its nearest shells, of twelve or more atoms, lie, as a root mean square, over a tenth of the shortest bond from their places in either grain. A hole's radius is the distance from its middle to the nearest nucleus. Counts are for one boundary.", "excess_volume_A3_per_A2": -0.14, "repeat_in_coincidence_cells": 1, "repeat's_area_A2": 37.6, "the_boundary's_plane_is": "no mirror or glide plane", "disturbed_atoms_per_nm2": 74.4, "net_bonds_missing_per_nm2": -5.3, "bonds_cut_in_separation_per_nm2": 29.2, "shortest_distances_A": {"bicrystal": {"Hf–Hf": 3.26, "Hf–O": 1.99, "O–O": 2.47}, "bulk": {"Hf–Hf": 3.31, "Hf–O": 2.04, "O–O": 2.53}}, "roomiest_hole's_radius_A": {"bicrystal": 2.13, "bulk": 2.03}}, "r²SCAN_sites": {"about": "The 12 most disturbed of the boundary's unlike sites, and then the bulk's. The bulk's charges and moments are each element's mean.", "columns": ["element", "height_over_the_boundary_A", "in_each_repeat", "bonds", "shortest_bond_A", "mean_bond_A", "voronoi_volume_A3", "bader_charge_e"], "rows": [["O", -0.13, 1, 4, 2.1, 2.3, 13.0, -1.37], ["O", -0.35, 1, 4, 2.08, 2.15, 10.9, -1.37], ["O", -0.91, 1, 3, 2.02, 2.19, 12.8, -1.36], ["O", -0.26, 1, 4, 2.17, 2.25, 13.0, -1.4], ["O", 1.85, 1, 4, 2.11, 2.26, 12.6, -1.38], ["Hf", -0.36, 1, 7, 1.99, 2.16, 9.3, 2.72], ["O", 1.12, 1, 3, 2.02, 2.08, 12.9, -1.34], ["Hf", -0.29, 1, 7, 2.02, 2.19, 9.7, 2.7], ["O", -1.79, 1, 3, 1.99, 2.07, 13.0, -1.33], ["O", -3.37, 1, 3, 2.05, 2.1, 12.5, -1.32], ["O", 1.48, 1, 4, 2.11, 2.15, 11.2, -1.38], ["Hf", 1.4, 1, 7, 2.07, 2.15, 9.1, 2.73], ["Hf", "bulk", null, 7, 2.04, 2.15, 9.2, 2.73], ["O", "bulk", null, 4, 2.14, 2.2, 12.2, -1.36], ["O", "bulk", null, 3, 2.04, 2.08, 13.2, -1.36]]}, "band_edges_eV": {"about": "The bicrystal's levels are of its sampled k-points alone, which can miss their extremes by tenths of an eV, and a level within about 0.05 eV of an edge can't be told from it. The grains' edges are the perfect crystal's, aligned by the potentials at the atoms in their middles, and where the grains differ, the edge nearer to midgap is taken, and their offset alone narrows the cell's gap. A level beyond its edge, or a gap wider than the crystal's, comes from that sampling or the thin grains, and means only that no level was found in the gap there.", "r²SCAN": {"gap": 4.28, "the_perfect_crystal's_gap": 4.59, "highest_filled_level_over_the_valence_edge": 0.05, "lowest_empty_level_over_the_conduction_edge": 0.21, "upper_grain's_edges_over_the_lower's": -0.46}, "HSE06": {"gap": 5.44, "the_perfect_crystal's_gap": 5.71, "highest_filled_level_over_the_valence_edge": 0.03, "lowest_empty_level_over_the_conduction_edge": 0.27, "upper_grain's_edges_over_the_lower's": -0.52}, "PBEsol": {"gap": 3.77, "the_perfect_crystal's_gap": 3.97, "highest_filled_level_over_the_valence_edge": 0.04, "lowest_empty_level_over_the_conduction_edge": 0.26, "upper_grain's_edges_over_the_lower's": -0.42}}, "r²SCAN_other_forms": [{"repeat_in_coincidence_cells": 2, "boundary_energy_J_m2": 0.742, "excess_volume_A3_per_A2": -0.15}, {"repeat_in_coincidence_cells": 2, "boundary_energy_J_m2": 0.75, "excess_volume_A3_per_A2": -0.16}], "r²SCAN_structure": {"about": "The relaxed bicrystal, in Cartesian Å. One boundary lies at z = 16.42, and the other at about -1.", "cell": [[5.113, 0.0, 0.0], [0.871, 7.357, 0.0], [-0.022, 0.17, 32.833]], "atoms": ["O 0.29 0.62 0.23", "O 1.70 5.39 1.12", "O 3.03 0.94 1.43", "O 4.08 4.46 1.46", "Hf 4.77 2.35 1.48", "Hf 5.19 6.48 1.66", "O 1.39 2.93 2.32", "O 0.19 0.62 2.70", "Hf 2.54 4.57 2.97", "O 3.57 6.49 3.21", "Hf 2.06 1.17 3.36", "O 3.67 2.71 3.37", "O 0.76 5.45 3.48", "O 0.99 1.93 4.92", "O 3.17 4.62 5.00", "Hf 4.77 6.12 5.07", "O 3.23 0.80 5.16", "Hf 4.31 2.76 5.43", "O 1.40 6.71 5.97", "O 5.46 4.35 6.04", "Hf 1.66 0.92 6.67", "O 2.74 2.86 6.92", "Hf 2.11 4.91 6.93", "O 3.67 6.39 7.04", "O 5.02 1.81 7.23", "O 0.97 5.55 8.51", "O 2.31 0.96 8.69", "Hf 3.88 2.45 8.80", "O 3.24 4.49 8.82", "Hf 4.32 6.43 9.07", "O 0.53 3.01 9.70", "O 4.59 0.65 9.76", "Hf 1.67 4.60 10.31", "O 2.75 6.56 10.58", "Hf 1.21 1.24 10.67", "O 2.82 2.73 10.74", "O 5.00 5.43 10.82", "O 5.23 1.91 12.26", "O 2.31 4.65 12.37", "Hf 3.92 6.19 12.38", "O 2.41 0.87 12.53", "Hf 3.45 2.79 12.77", "O 5.79 6.74 13.04", "O 4.59 4.43 13.42", "Hf 0.79 0.87 14.08", "Hf 1.21 5.01 14.26", "O 1.90 2.90 14.28", "O 2.96 6.42 14.31", "O 4.28 1.96 14.62", "O 5.70 6.74 15.51", "Hf 3.15 2.74 16.06", "O 2.35 4.66 16.07", "Hf 3.82 6.30 16.13", "O 1.94 0.95 16.16", "O 4.84 4.44 16.29", "O 4.29 1.93 17.54", "Hf 1.12 4.81 17.81", "O 2.66 6.32 17.89", "O 1.90 2.84 17.95", "Hf 0.81 0.86 18.05", "O 5.28 6.64 18.27", "O 4.66 4.25 19.05", "Hf 3.45 2.69 19.40", "O 2.34 0.79 19.61", "Hf 3.83 6.10 19.71", "O 2.28 4.66 19.82", "O 5.08 1.52 19.91", "O 5.13 5.76 21.24", "O 2.77 2.69 21.42", "Hf 1.20 1.23 21.50", "O 2.75 6.57 21.61", "Hf 1.63 4.62 21.83", "O 0.39 3.07 22.23", "O 4.68 0.69 22.63", "Hf 4.32 6.50 23.07", "O 3.21 4.55 23.28", "Hf 3.87 2.52 23.37", "O 2.31 1.06 23.48", "O 0.84 5.40 23.65", "O 5.12 2.13 24.92", "O 3.65 6.47 25.09", "Hf 2.09 5.01 25.20", "O 2.75 2.98 25.29", "Hf 1.65 1.02 25.51", "O 1.29 6.83 25.94", "O 5.57 4.46 26.35", "Hf 4.33 2.91 26.75", "O 3.21 0.95 26.96", "Hf 4.76 6.29 27.07", "O 3.19 4.84 27.16", "O 0.83 1.77 27.33", "O 0.89 6.01 28.66", "O 3.69 2.87 28.75", "Hf 2.13 1.43 28.86", "O 3.63 6.73 28.96", "Hf 2.52 4.84 29.17", "O 1.30 3.27 29.53", "O 0.68 0.89 30.30", "Hf 5.15 6.66 30.52", "O 4.06 4.68 30.62", "O 3.30 1.21 30.68", "Hf 4.84 2.72 30.76", "O 1.67 5.60 31.04", "O 1.12 3.09 32.28", "O 4.02 6.58 32.41", "Hf 2.14 1.22 32.44", "O 3.61 2.86 32.51", "Hf 2.81 4.78 32.51"]}, "notes_on_the_results": {"doubts": ["The grains are distorted even in their middles (an atom's neighbours lie up to 0.22 Å from their places), so the two boundaries interact. ", "Its other forms may differ from it only in their grains' thickness."]}, "run_times": ["search for the boundary's low forms, on the learned potential NEP89 (in LAMMPS) and the learned potential PET-MAD, 2 runs: 1,281 to 1,384 s each on 16 vCPUs (AMD EPYC).", "r²SCAN relaxation of the bulk, in our DFT code (12 atoms): 27 s on 16 vCPUs (AMD EPYC).", "r²SCAN relaxation of one form of the boundary, with single points of it and of the perfect crystal, in our DFT code, 5 runs (108 to 216 atoms): 99 to 263 s each on 16 vCPUs (AMD EPYC).", "choice of the supercell (324 atoms): 2 s on 16 vCPUs (AMD EPYC).", "r²SCAN relaxation of the boundary's supercell, in our DFT code, 2 runs (324 atoms): 57 to 131 s each on 16 vCPUs (AMD EPYC).", "search for the weakest cut, on the learned potential PET-MAD (108 atoms): 155 s on 16 vCPUs (AMD EPYC).", "r²SCAN relaxation and single point of the cleaved cell, in our DFT code, 2 runs (108 atoms): 352 to 362 s each on 16 vCPUs (AMD EPYC).", "r²SCAN single points of the bicrystal and the perfect crystal, in our DFT code (108 atoms): 241 s on 16 vCPUs (AMD EPYC).", "HSE06 relaxation of the bulk, in our DFT code (12 atoms): 187 s on 16 vCPUs (AMD EPYC).", "HSE06 single points of the bicrystal and the perfect crystal, in our DFT code (108 atoms): 78 s on one H200.", "HSE06 single point of the cleaved cell, in our DFT code (108 atoms): 78 s on one H200.", "PBEsol relaxation of the bulk, in our DFT code (12 atoms): 27 s on 16 vCPUs (AMD EPYC).", "PBEsol single points of the bicrystal and the perfect crystal, in our DFT code (108 atoms): 111 s on 16 vCPUs (AMD EPYC).", "PBEsol single point of the cleaved cell, in our DFT code (108 atoms): 153 s on 16 vCPUs (AMD EPYC).", "r²SCAN single points of the bicrystal and the perfect crystal, in our DFT code, 2 runs (216 atoms): 316 to 413 s each on 32 vCPUs (AMD EPYC)."]}